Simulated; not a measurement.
{"formula": "Na2CaP2S6·8H2O", "space_group": "C2/c", "property": "point defect", "of": {"defect": "H vacancy", "site": ["H", "8f", 0.145, 0.5026, 0.7994]}, "method": {"name": "HSE06 supercell at one k-point, with the atoms held where r²SCAN+rVV10 left them after a search in PBEsol, and corrected for its size", "program": "VASP 6.6.1, with our DFT code for the band gap and the permittivities, and pydefect 0.10.1 for the correction"}, "notes": ["Charges from +3 to −1 were calculated, in a supercell of 70 atoms whose images lie 8.6 Å apart. There, at one mean-value k-point, away from Γ, VASP relaxed twelve defect structures with PBEsol, and then, with r²SCAN+rVV10, the best at each charge that the defect held. A relaxation stops, often at its first step in the second functional, once it is predicted to gain under 4 meV more in the first or 8 meV in the second, and that gain is counted. One that runs out of steps may have up to 50 meV left. The size correction (after Kumagai and Oba) uses a static permittivity of 5.4 to 5.9 by axis. Of three sites it is on the one that is lowest at a charge of +1, by 0.28 and 0.30 eV in PBEsol. Its other charges were started only there, and on another site its levels may differ. Of the eight sites that H has, only three were calculated.", "Only the nearest neighbours are listed, so longer bonds may be left out.", "The remaining notes are on the crystal's structure and ground state.", "The gap in r²SCAN+rVV10 is typically 20 to 30% too narrow, by our tests."], "caution": "Some of these results are doubtful; see the notes after them.", "values": {"host_band_gap_eV": 4.47, "stable_charges": [1, -1], "transition_levels": [{"charges": "+1/-1", "above_valence_band_eV": 1.64, "below_conduction_band_eV": 2.83}]}, "structure": {"cell": {"a": 14.459, "b": 9.22, "c": 14.057, "beta": 115.59}, "sites": [["Na", "4c", 0.25, 0.25, 0], ["Na", "4e", 0, 0.1712, 0.25], ["Ca", "4e", 0, 0.7468, 0.25], ["H", "8f", 0.0384, 0.3098, 0.9726], ["H", "8f", 0.0535, 0.0218, 0.9197], ["H", "8f", 0.065, 0.0359, 0.6279], ["H", "8f", 0.0838, 0.4404, 0.9403], ["H", "8f", 0.145, 0.5026, 0.7994], ["H", "8f", 0.1375, 0.4378, 0.6971], ["H", "8f", 0.199, 0.0685, 0.8273], ["H", "8f", 0.2173, 0.215, 0.7826], ["P", "8f", 0.1999, 0.2368, 0.5426], ["O", "8f", 0.0074, 0.0422, 0.6469], ["O", "8f", 0.0818, 0.3335, 0.937], ["O", "8f", 0.0952, 0.4597, 0.7338], ["O", "8f", 0.1831, 0.1727, 0.8232], ["S", "8f", 0.0642, 0.326, 0.4471], ["S", "8f", 0.1885, 0.0209, 0.5653], ["S", "8f", 0.2222, 0.1633, 0.316]], "relaxed_in": "r²SCAN+rVV10", "starting_structure": "a measured one from the Crystallography Open Database"}, "ground_state": {"method": "r²SCAN+rVV10", "program": "our DFT code", "energy_above_hull_meV_per_atom": 12, "magnetic_order": "none"}, "notes_on_the_results": {"notes": ["VASP then ran HSE06 on three of the defect's structures and on the perfect cell, with the atoms held. Those are the states that were stable in r²SCAN or might become so, and the hybrid hasn't tested any other charge. The valence-band top is the perfect cell's highest level, moved by r²SCAN's step from its k-point to the true top, and the gap of 4.5 eV is HSE06's by our DFT code.", "As the Fermi level rises through the gap, the defect's charge goes from +1 to −1. (+1/−1) lies 1.64 eV above the valence-band top and 2.83 eV below the conduction-band bottom. It takes more than one electron at once (negative U), and there the charge 0 lies 0.49 eV higher.", "Counting from the valence-band top, the study from r²SCAN+rVV10's energies, in the same gap, has (+1/−1) at 1.50 eV.", "At a charge of +1, its nearest O (at first 0.98 Å away) moves about 0.75 Å inwards, and one O and one S have formed a bond of 1.66 Å. At a charge of −1, one H atom nearby moves 1.6 Å, to lie between two empty sites, and then has 1 O at 1.02 Å.", "At a charge of 0, HSE06 leaves a force of 0.9 eV/Å, net of any in the perfect cell, on an atom of a localised state that misses being stable by 0.49 eV, so that state might gain up to some tenths of an eV by relaxing.", "HSE06 often makes so wide a gap too narrow, by a few tenths of an eV or, in the widest, by over 2 eV, so levels may lie further from one edge or both than is given, and one just inside the true gap may be missed."], "on_the_method": {"known_error": "This sort of defect wasn't checked systematically, but donors' levels deeper than 0.1 eV were 0.3 eV from measured ones on average, and anion vacancies' 0.5 eV."}}, "run_times": {"this_property": ["Our DFT code, r²SCAN single point, 2 runs (70 atoms): 6 s (15 k-points) and 23 s (63 k-points) on 16 vCPUs (AMD EPYC).", "Our DFT code, r²SCAN single point with band energies, 4 runs (70 atoms): from 25 s (15 k-points, bands at 30 k-points) to 36 s (15 k-points, bands at 59 k-points) on 16 vCPUs, summing to 1.9 min.", "Our DFT code, HSE06 single point with band energies (70 atoms, 9 k-points, bands at 4 k-points): 3.7 min on 32 vCPUs (Intel Xeon).", "Our DFT code, r²SCAN DFPT Γ-point phonons, permittivity and Born charges with their ground state (70 atoms, 15 k-points, further k-points of its own for the field's response): 3.0 min on 16 vCPUs (Intel Xeon).", "pydefect, finite-size charge corrections, 17 runs: 1 to 3 s each on 4 vCPUs, summing to 40 s.", "Its runs, timed or not, include those on the perfect crystal, and the semilocal search for the defect's structures."]}}